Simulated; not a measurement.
{"conductor": "MoSi2 (C11b)", "space_group": "I4/mmm (139)", "shape": "a free-standing wire along [110]", "atoms_in_the_bare_cut's_repeat": "Mo3Si6", "nominal_diameter_nm_at_r²SCAN's_lattice": 0.58, "series": ["The wires of MoSi2 (C11b) along [110]"], "about": "The ballistic conductance counts the channels that are open along the current, with the atoms at rest. It's the most that this perfect periodic structure could pass, with ideal contacts, and isn't a resistivity: a real line conducts far less once it's longer than a mean free path, and roughness can scatter its surface's states most.", "method": "Plane-wave PAW DFT in VASP, in r²SCAN, PBEsol, RPBE and PBEsol+SOC, at 450 eV, with the datasets Si and Mo_pv, about 11 Å of vacuum and no dipole correction. The structure is r²SCAN's, and in PBEsol and RPBE it's scaled evenly to that method's own bulk volume, without being relaxed again. PBEsol+SOC adds spin–orbit coupling to PBEsol's converged potential, without further self-consistency. The self-consistent run, which gives the work function, has a Gaussian smearing of 0.06 eV, and k-points that span 60 Å or more. In its fixed potential we took the bands and their slopes at 88 k-points in r²SCAN, on a mesh that is 8 times as fine near the Fermi level. Our own script then continued each level linearly across its cell of that mesh, found the chemical potential at 300 K, and averaged the number of open channels over the electrons' energies. The bulk's values are calculated likewise, along the same direction. The nominal diameter and cross-section are those of a cylinder that holds the conductor's atoms at the bulk's mean volume for an atom. The excess energy is at 0 K, over as much of the bulk crystal as its atoms make. 1 fΩ m² is 10⁻¹⁵ Ω m², and one quantum is 77.5 µS.", "structure_found_by": "Of the round cuts of about this diameter through the crystal, we took the one that breaks the fewest bonds for its girth and keeps near the formula, by a count of bonds and not by DFT. It keeps r²SCAN's bulk lattice along its axis, in the shortest repeat. PBEsol relaxed all its atoms, both as cut and from a shaken start with no symmetry. The shaken one ended no lower, to within 5 meV, so r²SCAN then relaxed the other. Longer repeats and other packings weren't searched, so it needn't be the lowest form, and a real wire might reconstruct or break up. r²SCAN's relaxation has 0.1 eV of smearing, and k-points that span 40 Å or more. With those it also tried a start with parallel moments and one with mixed signs. No moment of 0.1 μB stayed that lowers the cell by 3 meV, so the final runs start with no spin. r²SCAN was also searched again with its final run's settings, from parallel and mixed moments, and the lowest settled state is taken if it's over 3 meV lower, in that method alone and with no further relaxation.", "tests": "Our sums gave free electrons' exact conductance within 1% in one, two and three dimensions, but they can miscount at a node or a small gap, usually upwards, unless the mesh there is very fine. Several metals' bulk conductances are within about 1% of those that a second code, our DFT code, gave by another method, and CoSi's and CuAl2's within 3%. A finer mesh moved most tested bulks' by at most about 1%. In six wires, of Cu, Ru, Mo, NiAl, CoSi and NbAs, a cutoff of 600 eV, 5 Å more vacuum or denser k-points in the self-consistent run moved r²SCAN's conductance by at most 1.3%, its excess energy by 0.2% and its work function by 0.09 eV (2%). Two other settings matter more. ", "lab_check": "The conductance hasn't been checked against measurements. The work functions missed our check, on 24 clean faces of ten elements, in films of 1.5 nm or more, against Derry, Kern and Worth's recommended values (as arXiv:1902.07811 quotes them). On average r²SCAN's were 0.28 eV (5.9%) off, PBEsol's 0.20 eV (4.2%) and RPBE's 0.41 eV (8.7%), mostly too low, where our mark was 5%. Their changes between faces were 38 to 43% off, against a mark of 35%, though about 89% had the right sign.", "doubts": ["Some of these results are doubtful; see the notes after them."], "results": {"r²SCAN": {"ballistic_conductance_along": {"[110]": {"in_quanta_of_2e2_over_h": 0.0258, "per_area_of_the_cross_section_per_fOhm_m2": 0.0075, "the_bulk's_per_fOhm_m2": 0.113, "over_the_bulk's": 0.0669, "quanta_with_the_chemical_potential_shifted_by_eV": {"-0.2": 2.39, "-0.1": 0.466, "+0.1": 0.513, "+0.2": 1.99}, "conductivity_over_the_bulk's_if_all_states_had_one_lifetime": 0.0257}}, "gap_eV": 0.27, "density_of_states_at_the_chemical_potential_per_eV_and_atom_of_the_conductor": 0.0111, "the_bulk's_density_of_states": 0.0679, "work_function_eV": 4.74, "excess_energy_eV_per_atom": 1.379, "excess_energy_per_nominal_surface_J_m2": 2.4}, "PBEsol": {"lengths_scaled_by": 0.9975, "ballistic_conductance_along": {"[110]": {"in_quanta_of_2e2_over_h": 0.0605, "per_area_of_the_cross_section_per_fOhm_m2": 0.0177, "the_bulk's_per_fOhm_m2": 0.122, "over_the_bulk's": 0.146, "quanta_with_the_chemical_potential_shifted_by_eV": {"-0.2": 2.14, "-0.1": 0.857, "+0.1": 0.88, "+0.2": 1.85}, "conductivity_over_the_bulk's_if_all_states_had_one_lifetime": 0.0552}}, "gap_eV": 0.21, "density_of_states_at_the_chemical_potential_per_eV_and_atom_of_the_conductor": 0.0273, "the_bulk's_density_of_states": 0.0801, "work_function_eV": 4.71, "excess_energy_eV_per_atom": 1.497, "excess_energy_per_nominal_surface_J_m2": 2.62}, "RPBE": {"lengths_scaled_by": 1.0085, "ballistic_conductance_along": {"[110]": {"in_quanta_of_2e2_over_h": 0.0513, "per_area_of_the_cross_section_per_fOhm_m2": 0.0147, "the_bulk's_per_fOhm_m2": 0.116, "over_the_bulk's": 0.127, "quanta_with_the_chemical_potential_shifted_by_eV": {"-0.2": 2.22, "-0.1": 0.799, "+0.1": 0.818, "+0.2": 1.98}, "conductivity_over_the_bulk's_if_all_states_had_one_lifetime": 0.0489}}, "gap_eV": 0.23, "density_of_states_at_the_chemical_potential_per_eV_and_atom_of_the_conductor": 0.0239, "the_bulk's_density_of_states": 0.0802, "work_function_eV": 4.59, "excess_energy_eV_per_atom": 1.213, "excess_energy_per_nominal_surface_J_m2": 2.08}, "PBEsol+SOC": {"lengths_scaled_by": 0.9975, "ballistic_conductance_along": {"[110]": {"in_quanta_of_2e2_over_h": 0.0739, "per_area_of_the_cross_section_per_fOhm_m2": 0.0217, "the_bulk's_per_fOhm_m2": 0.121, "over_the_bulk's": 0.179, "quanta_with_the_chemical_potential_shifted_by_eV": {"-0.2": 2.05, "-0.1": 0.942, "+0.1": 0.884, "+0.2": 1.83}, "conductivity_over_the_bulk's_if_all_states_had_one_lifetime": 0.068}}, "gap_eV": 0.19, "density_of_states_at_the_chemical_potential_per_eV_and_atom_of_the_conductor": 0.0336, "the_bulk's_density_of_states": 0.08}}, "agreement_on_the_conductance_per_area": {"[110]": {"range_across_methods_as_percent_of_their_mean": 92, "it_is": "below the bulk's in every method"}}, "inside_the_wire": {"about": "In r²SCAN.", "a_bond_joins_atoms_of_the_ideal_cut_within_A": 3.13, "percent_of_the_bulk's_bonds_lost": 47, "mean_change_in_a_bond's_length_percent": -0.1, "widest_distance_across_between_nuclei_A": 5.1, "percent_of_atoms_that_lost_a_bond": 100}, "structure_in_r²SCAN": {"repeat_A": [[4.5302, 0.0, 0.0]], "currents'_directions": {"[110]": [1.0, 0.0, 0.0]}, "atoms_A": [["Mo", -0.304, 3.68, 6.681], ["Si", 1.963, 3.779, 8.091], ["Si", 1.947, 3.835, 5.472], ["Mo", 2.941, 5.816, 6.734], ["Si", 0.681, 6.051, 7.866], ["Si", -0.564, 4.513, 9.105], ["Mo", 2.027, 1.81, 6.723], ["Si", 0.628, 5.976, 5.49], ["Si", -0.26, 1.215, 7.36]]}, "notes_on_the_results": {"doubts": ["An atom moved by 0.9 Å from the ideal cut, so this has partly rebuilt itself, and may no longer have the named faces or the crystal's packing.", "In r²SCAN, PBEsol, RPBE and PBEsol+SOC it has a gap, so only thermal carriers conduct, and their number is very unsure, as these functionals usually underestimate gaps. The work function is then counted from within that gap."]}, "run_times": ["r²SCAN relaxation of a bulk crystal, in VASP, 2 runs (3 atoms): 66 to 120 s each on 16 vCPUs (AMD EPYC).", "r²SCAN bands of a bulk crystal, in VASP (3 atoms): 1,870 s on 32 vCPUs (AMD EPYC).", "PBEsol relaxation of a bulk crystal, in VASP, 2 runs (3 atoms): 22 to 82 s each on 16 vCPUs (AMD EPYC).", "PBEsol bands of a bulk crystal, in VASP (3 atoms): 636 s on 32 vCPUs (AMD EPYC).", "RPBE relaxation of a bulk crystal, in VASP, 2 runs (3 atoms): 21 to 88 s each on 16 vCPUs (AMD EPYC).", "RPBE bands of a bulk crystal, in VASP (3 atoms): 575 s on 32 vCPUs (AMD EPYC).", "PBEsol bands with spin–orbit coupling of a bulk crystal, in VASP (3 atoms): 6,465 s on 32 vCPUs (AMD EPYC).", "PBEsol relaxation of a wire, in VASP, which ended unfinished, 2 runs (9 atoms): 373 to 376 s each on 16 vCPUs (AMD EPYC).", "PBEsol relaxation of a wire, in VASP, 2 runs (9 atoms): 112 to 268 s each on 16 vCPUs (AMD EPYC).", "r²SCAN relaxation of a wire, in VASP (9 atoms): 203 s on 16 vCPUs (AMD EPYC).", "r²SCAN single point of a wire, in VASP, 4 runs (9 atoms): 111 to 348 s each on 16 vCPUs (AMD EPYC, Intel Xeon).", "r²SCAN bands of a wire, in VASP (9 atoms): 783 s on 16 vCPUs (AMD EPYC).", "r²SCAN single point of a bulk crystal, in VASP (3 atoms): 196 s on 16 vCPUs (AMD EPYC).", "PBEsol bands of a wire, in VASP (9 atoms): 404 s on 16 vCPUs (Intel Xeon).", "PBEsol single point of a bulk crystal, in VASP (3 atoms): 104 s on 16 vCPUs (AMD EPYC).", "RPBE bands of a wire, in VASP (9 atoms): 279 s on 16 vCPUs (Intel Xeon).", "RPBE single point of a bulk crystal, in VASP (3 atoms): 334 s on 16 vCPUs (AMD EPYC).", "PBEsol bands with spin–orbit coupling of a wire, in VASP (9 atoms): 1,154 s on 16 vCPUs (AMD EPYC)."]}